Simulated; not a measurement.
{"material": "amorphous AlSmO₃ on 4H-SiC", "family": "amorphous insulators on GaN and silicon carbide", "design": {"channel": "4H-SiC", "host": "Al", "guest": "Sm", "share": 0.5, "nitrogen": 0}, "what": "band alignment of amorphous AlSmO₃ on 4H-SiC(0001)", "method": "The line-up is the mean of 10 stacks in r²SCAN, and the insulator's edges are the median of 6 vibrating cells in dielectric-dependent PBE0. All were quenched with the learned potential PET-MAD. The channel's edges are HSE06's, with spin–orbit coupling. The code is our DFT code, but for the channel's lattice and spin–orbit shift and the permittivity, which are VASP's. The interfaces are abrupt, with no interlayer. A stack has a gap if r²SCAN gives it over 0.3 eV at its one k-point. The others are averaged in, and the barriers are unsound if they are the majority. The optical permittivity is from r²SCAN in VASP.", "check_against_measurements": {"summary": "Barriers for holes were compared with 18 photoemission values from three groups, mostly of simple oxides on GaN. A change of insulator within one group's values was 0.63 eV off, against 1.03 eV for predicting no change, but among the metal oxides alone it was hardly better than predicting no change. Barriers for electrons failed the same check (1.6 eV off, no better than no change), and oxynitrides, the interface's own dipole and the other properties are unchecked.", "properties": {"barrier for holes": {"bar": "missed, with an error in a change of 0.63 eV, where 0.5 was allowed and predicting no change gives 1.03", "least_change_taken_as_resolved": "0.65 eV"}}, "failed": {"barrier for electrons": "an error in a change of 1.63 eV, against a bar of 0.50 and 1.60 for predicting no change"}}, "known_limit": "Against 12 measured cases on GaN and SiC, ten of this method's conduction edges were within about 0.8 eV, as often high as low. MgO's was about 3 eV too low, and that of an oxide of Al and Ti 1.5 eV too high. So a change in the barrier for electrons between insulators was no better than predicting none. Where our DFT code holds a lanthanide's 4f shell in the core, it uses pslibrary's PAW files with an added f projector. That projector was set by agreement with VASP, so a repeat in VASP isn't wholly independent.", "caveats": ["The learned potential treated Sm as Y. DFT has Sm with its 4f shell in the core, so the edges leave out any 4f levels.", "By our own rule, a cell is partly crystallised if its cations' strongest Bragg peak is over half a perfect crystal's. Glassy ones have 0.15 to 0.4 of it, and some lie between.", "The hybrid's gaps of these glasses can miss those of real films by about 2 eV either way. Silica's is 9.9 eV against a measured 8.9 (Afanas'ev and Stesmans, 2000), and MgO's barriers on GaN are 2.3 eV for holes and 0.1 for electrons, against a measured 1.2 and 2.8 (Supardan and colleagues, 2019)."], "against_photoemission": "This very pair wasn't compared. In the check's Al₂O₃ on 4H-SiC, the insulator's conduction edge over the channel's valence edge is 0.82 eV below one group's measured value, and the barrier for holes is 0.71 eV above one group's measured value. In the check's Al₂Hf₂O₇ on 4H-SiC, the insulator's conduction edge over the channel's valence edge is 0.24 eV below one group's measured value, and the barrier for holes is 1.01 eV above one group's measured value. This design may miss by another amount.", "percent_of_stacks_with_a_gap": 100.0, "channel_gap_ev": 3.137, "values": {"electron_barrier_ev": 0.73, "hole_barrier_ev": 2.36, "insulator_gap_ev": 6.228, "density_g_cm3": 5.323, "optical_permittivity": 3.332}, "standard_errors_of_sampling": {"electron_barrier_ev": 0.093, "hole_barrier_ev": 0.088, "insulator_gap_ev": 0.105, "density_g_cm3": 0.064, "optical_permittivity": 0.025}, "partly_crystallised_but_counted_with_the_rest": {"stacks": "0 of 10", "cells_of_the_glass": "0 of 6"}, "definitions": "The barrier for holes is the channel's valence edge less the insulator's, and that for electrons is the insulator's conduction edge less the channel's. By our own rule, the glass's valence edge passes over one filled level for every 20 anions, which in oxides usually puts it 0.2 to 0.7 eV under the highest, and with nitrogen can put it further. Its conduction edge passes over up to as many empty levels that are spread over fewer than ten atoms.", "run_times": ["r²SCAN and HSE06 on the channel's crystal in our DFT code (8 atoms): 8 s on 16 vCPUs (Intel Xeon).", "melt, quench and vibrations of the glass with PET-MAD, 6 runs (105 atoms): 2,243 to 2,611 s each on 4 vCPUs (AMD EPYC).", "r²SCAN relaxation of the glass in our DFT code, 6 runs (105 atoms): 200 to 678 s each on 16 vCPUs (AMD EPYC, Intel Xeon).", "levels of the glass in our DFT code, once with HSE06 and twice with dielectric-dependent PBE0, 6 runs (105 atoms): 163 to 250 s each on 16 vCPUs (AMD EPYC).", "melt and quench of the insulator on the channel with PET-MAD, 10 runs (280 atoms): 1,163 to 2,334 s each on 16 vCPUs (AMD EPYC).", "r²SCAN relaxation of the stack in our DFT code, 10 runs (376 atoms): 213 to 348 s each on 16 vCPUs (AMD EPYC)."]}